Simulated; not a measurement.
{"formula": "Fe2O3", "space_group": "Pna2_1", "property": "dielectric response", "method": {"name": "r²SCAN+U (U = 2.5 eV on Fe) finite displacements for the vibrations and the Born charges, by forces and Berry phases, and HSE06 perturbation theory for the electronic permittivity, at 0 K, in its magnetic order", "program": "dft", "known_error": "In our tests of this method on magnetic insulators in which HSE06 gave a value, most of them with a U, the electronic permittivity was typically 5% from the measured one (12 crystals, whose mean errors reached 10%), and the static one typically 7% (15, many measured at room temperature, whose mean errors reached 21%)."}, "notes": ["Perturbation theory here doesn't take r²SCAN with spin, so the electronic permittivity is HSE06's, on the same structure.", "The indices and the reflectance, at normal incidence, hold well below the gap and above the vibrations, and the polarisability is by Clausius and Mossotti's relation. A single permittivity is a mean over directions, and the single index and the reflectance follow from the mean electronic permittivity. The principal indices are listed lowest first, and the birefringence is their spread.", "Tensors have x along a and y in the plane of a and b, and a Born tensor is that of the atom at its site's listed position, with a row for each direction of the field. An element's sites are numbered in the structure's order.", "The listed frequencies are harmonic, at Γ and transverse, with each degenerate set given once. Stability away from Γ wasn't calculated.", "The static permittivity is for a cell that keeps its shape, so it leaves out any part from a piezoelectric strain.", "The remaining notes are on the crystal's structure and ground state.", "A real form can lie above another if it is made at high pressure or temperature. DFT can also misrank two forms, as r²SCAN puts rutile above anatase, and hcp Co above bcc.", "In our tests on oxides, the gap in r²SCAN with a U missed measured ones by 0.5 eV on average, and was about as often too wide as too narrow.", "r²SCAN+U can choose the wrong magnetic order, or give one to a crystal that really has none."], "caution": "The crystal's structure or ground state is in some doubt; see the notes after the results.", "structure": {"cell": {"a": 5.096, "b": 8.803, "c": 9.523}, "sites": [["Fe", "4a", 0.185, 0.1493, 0], ["Fe", "4a", 0.1841, 0.4665, 0.2045], ["Fe", "4a", 0.1939, 0.8404, 0.1932], ["Fe", "4a", 0.1985, 0.1523, 0.4177], ["O", "4a", 0.0143, 0.0131, 0.5705], ["O", "4a", 0.0232, 0.6734, 0.0741], ["O", "4a", 0.0311, 0.3313, 0.0655], ["O", "4a", 0.1491, 0.8319, 0.8303], ["O", "4a", 0.1499, 0.5024, 0.8011], ["O", "4a", 0.152, 0.1616, 0.8045]], "relaxed_in": "r²SCAN+U (U = 2.5 eV on Fe)", "starting_structure": "a measured one from the Crystallography Open Database"}, "values": {"static_permittivity": 20.9, "electronic_permittivity": 5.6, "ionic_permittivity": 15.3, "refractive_index": 2.37, "principal_refractive_indices": [2.353, 2.367, 2.38], "birefringence": 0.027, "reflectance_below_the_gap": 0.165, "electronic_polarisability_Å3_per_formula_unit": 7.72, "static_permittivity_tensor": [[23.1, 0, 0], [0, 21.0, 0], [0, 0, 18.5]], "electronic_permittivity_tensor": [[5.66, 0, 0], [0, 5.54, 0], [0, 0, 5.6]], "born_charges_e": [{"site": "Fe1", "mean": 3.18, "tensor": [[3.26, -0.07, 0.05], [0.41, 3.08, 0.16], [0, -0.05, 3.21]]}, {"site": "Fe2", "mean": 3.76, "tensor": [[3.97, 0.16, 0.17], [-0.08, 3.7, 0.01], [0.33, 0.05, 3.6]]}, {"site": "Fe3", "mean": 3.86, "tensor": [[4.17, 0, 0.13], [-0.06, 4.18, 0.32], [0.01, 0, 3.23]]}, {"site": "Fe4", "mean": 3.83, "tensor": [[3.95, -0.02, -0.12], [0.11, 3.65, -0.11], [0.04, 0.29, 3.9]]}, {"site": "O1", "mean": -2.44, "tensor": [[-2.46, -0.15, -0.16], [-0.32, -2.66, -0.11], [-0.12, -0.34, -2.2]]}, {"site": "O2", "mean": -2.76, "tensor": [[-2.89, 0.02, 0.4], [-0.07, -2.57, 0.2], [0.5, 0.16, -2.81]]}, {"site": "O3", "mean": -2.19, "tensor": [[-2.69, 0.32, -0.53], [0.46, -2.14, -0.59], [-0.49, -0.74, -1.73]]}, {"site": "O4", "mean": -2.35, "tensor": [[-2.64, 0.1, 0.67], [0.16, -2.33, 0.75], [0.65, 0.79, -2.09]]}, {"site": "O5", "mean": -2.4, "tensor": [[-2.53, 0.05, -0.54], [0.27, -2.61, -0.85], [-0.41, -0.85, -2.08]]}, {"site": "O6", "mean": -2.5, "tensor": [[-2.14, 0.07, -0.22], [-0.07, -2.3, 0.02], [-0.2, 0.11, -3.05]]}], "infrared_active_frequencies_cm-1": [82, 104, 108, 123, 126, 128, 145, 146, 149, 157, 158, 172, 173, 175, 181, 200, 201, 212, 220, 230, 232, 234, 235, 237, 243, 251, 256, 261, 268, 273, 276, 278, 284, 291, 296, 300, 304, 316, 319, 323, 323, 331, 332, 342, 344, 351, 364, 368, 369, 376, 376, 380, 382, 400, 407, 420, 421, 422, 423, 443, 445, 463, 477, 484, 499, 504, 505, 521, 555, 555, 564, 571, 577, 589, 599, 604, 621, 631, 632, 633, 660, 667, 676, 676, 678, 699, 736], "permittivity_that_each_adds": [0.28, 0.47, 1.43, 0.12, 0.38, 0.0, 0.0, 0.36, 0.02, 0.01, 0.07, 0.0, 0.19, 0.01, 0.39, 0.05, 1.23, 0.02, 0.31, 0.08, 0.02, 0.18, 0.01, 0.06, 0.66, 0.14, 0.62, 0.81, 0.05, 0.03, 0.59, 0.05, 0.0, 0.06, 0.01, 0.02, 0.01, 0.29, 0.14, 0.02, 0.03, 0.55, 0.21, 0.11, 0.24, 0.0, 0.03, 0.07, 0.06, 0.42, 0.02, 0.15, 0.08, 0.0, 1.09, 0.61, 0.07, 0.1, 0.22, 0.04, 0.03, 0.74, 0.11, 0.05, 0.03, 0.15, 0.01, 0.06, 0.19, 0.01, 0.01, 0.04, 0.06, 0.03, 0.04, 0.08, 0.02, 0.0, 0.0, 0.04, 0.0, 0.0, 0.13, 0.0, 0.08, 0.03, 0.0], "other_optical_frequencies_cm-1": [94, 114, 134, 157, 170, 182, 198, 217, 237, 249, 267, 285, 297, 310, 322, 355, 377, 401, 411, 419, 459, 482, 507, 538, 576, 587, 624, 648, 670, 684], "highest_polar_longitudinal_frequency_cm-1": 745}, "measured": ["Measured on Fe2O3 (α, R-3c): electronic permittivity 6.7 (along c, 298 K, infrared-active phonon modes).", "Measured on Fe2O3 (R-3c): electronic permittivity 7 (single crystal, in the basal plane, infrared reflectivity).", "Measured on Fe2O3 (R-3c): electronic permittivity 6.7 (single crystal, along c, infrared reflectivity).", "Measured on Fe2O3 (corundum-type alpha, R-3c): highest zone-centre phonon 614 cm⁻¹ (powder, Raman).", "Measured on Fe2O3 (hematite, R-3c): refractive index 3.22 (at 589 nm).", "Measured on Fe2O3 (hematite, R-3c): size of the birefringence 0.28 (at 589 nm, approximate).", "Measured on Fe2O3 (hematite, R-3c): size of the birefringence 0.28 (at 589 nm, uniaxial negative).", "Measured on Fe2O3 (haematite, R-3c): static permittivity 25.", "Measured on Fe2O3 (α, R-3c): static permittivity 25 (298 K)."], "ground_state": {"method": "r²SCAN+U", "program": "dft", "energy_above_hull_meV_per_atom": 34, "magnetic_order": "ferrimagnetic"}, "notes_on_the_results": {"notes": ["Of the 15.3 that the ions add to the mean permittivity, 1.43 comes from the vibration at 108 cm⁻¹ (kinetic energy 63% Fe and 37% O) and 1.23 from that at 201 cm⁻¹ (56% O and 44% Fe). The lowest vibration that adds 0.1 or more is at 82 cm⁻¹ (70% Fe and 30% O), and adds 0.28. The polar vibrations' mean frequency, weighted by what each adds and taken over inverse squares, is 193 cm⁻¹.", "The lowest optical vibration's kinetic energy is 70% Fe and 30% O, and the highest one's 86% O and 14% Fe.", "For comparison, the crystal was relaxed again and calculated wholly in PBEsol, with a U of 3.5 eV on Fe. Its volume there is 0.8% smaller. That gives a mean electronic permittivity of 7.93 and a static one of 25.0, with the lowest vibration at 77 cm⁻¹. That relaxation, and any run in PBEsol with phonons or Berry phases, count in this record's times, but not in its values.", "The remaining notes are on the crystal's structure and ground state.", "The crystal lies 34 meV per atom above another structure of this formula, a measured one (COD 2101167) in space group R-3c.", "A non-collinear magnetic order, of which none was calculated, is likely to be lower."]}, "run_times": {"this_property": ["r²SCAN+U finite-difference Γ-point phonons with their ground state (40 atoms, 54 k-points, spin-polarised): 90 min on 16 vCPUs (AMD EPYC).", "r²SCAN+U single point with Berry-phase polarisation, 61 runs (40 atoms, 72 k-points, spin-polarised): 6.8 to 9.5 min each on 16 vCPUs (AMD EPYC), summing to 8.3 h.", "HSE06 single point (40 atoms, 12 k-points, spin-polarised): 1.8 min on 16 vCPUs (AMD EPYC).", "HSE06 DFPT permittivity and Born charges with their ground state (40 atoms, 12 k-points, spin-polarised): 32 min on 32 vCPUs (AMD EPYC).", "PBEsol+U single point (40 atoms, 24 k-points, spin-polarised): 42 s on 4 vCPUs (AMD EPYC).", "PBEsol+U single point (40 atoms, 90 k-points, spin-polarised): 47 s on 16 vCPUs (AMD EPYC).", "PBEsol+U relaxation (40 atoms, 24 k-points, spin-polarised, 5 steps): 36 s on 16 vCPUs (AMD EPYC).", "PBEsol+U single point with band energies, 2 runs (40 atoms, 90 k-points, spin-polarised): 64 s (bands at 37 k-points) and 69 s (bands at 26 k-points) on 16 vCPUs (AMD EPYC).", "PBEsol+U DFPT Γ-point phonons, permittivity and Born charges with their ground state (40 atoms, 54 k-points, 96-point k-mesh for the field's response in a reduced basis, spin-polarised): 1.7 h on 32 vCPUs (AMD EPYC).", "Together these used 230 vCPU-hours."]}}